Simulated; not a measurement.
{"formula": "CoGeS", "space_group": "P2_1", "property": "effective masses", "method": {"name": "r²SCAN without spin–orbit coupling or phonons, as the bare bands' conductivity masses, averaged over each edge's carriers at 300 K", "program": "The DFT code and BoltzTraP2 26.3.1", "known_error": "We have no test on the edges of a gap that may lie between d levels, whose masses depend strongly on the functional."}, "notes": ["A carrier's mass is the harmonic mean over directions.", "The distance to the next band is the least at one k-point, among the states within 0.1 eV of the edge.", "Coordinates of k are in the reciprocal axes of the conventional cell."], "caution": "Some of these results are doubtful; see the notes after them.", "structure": {"cell": {"a": 5.759, "b": 5.674, "c": 5.81, "beta": 115.2}, "sites": [["Co", "2a", 0.2108, 0, 0.4768], ["Co", "2a", 0.2444, 0.4979, 0.9496], ["Ge", "2a", 0.155, 0.1349, 0.0738], ["Ge", "2a", 0.3473, 0.6323, 0.384], ["S", "2a", 0.16, 0.3692, 0.5739], ["S", "2a", 0.3499, 0.8744, 0.8798]], "relaxed_in": "r²SCAN", "starting_structure": "a calculated one from the Alexandria database"}, "values": {"electron_mass_mₑ": 1.9, "electron_masses_by_direction_mₑ": {"at 6° from [101]": 1.1, "at 5° from [10−1]": 2.0, "along b": 4.0}, "electron_density_of_states_mass_mₑ": 9.2, "effective_density_of_conduction_states_at_300_K_per_cm3": 7e+20, "conduction_bottom_at": "near k = (0.06, 0.01, −0.44)", "distance_to_the_next_conduction_band_eV": 0.0, "hole_mass_mₑ": 1.1, "hole_masses_by_direction_mₑ": {"at 17° from the normal to the bc plane": 0.66, "along b": 1.4, "at 17° from c": 2.0}, "hole_density_of_states_mass_mₑ": 1.9, "effective_density_of_valence_states_at_300_K_per_cm3": 6.6e+19, "valence_top_at": "near k = (0.37, 0.02, 0.14)", "distance_to_the_next_valence_band_eV": 0.15}, "ground_state": {"method": "r²SCAN", "program": "dft", "energy_above_hull_meV_per_atom": 20, "magnetic_order": "none"}, "notes_on_the_results": {"notes": ["HSE06 puts the conduction bottom near k = (0.38, 0.12, 0.04), so the electrons' masses may differ from these.", "The gap of these bands, 0.50 eV, is well under HSE06's with spin–orbit coupling, 0.94, but HSE06 can overstate the gaps of such compounds, so either may be the nearer.", "The remaining notes are on the crystal's structure and ground state.", "In r²SCAN, a gap as narrow as this crystal's is often half the real one, or less."]}, "run_times": {"this_property": ["r²SCAN single point with band energies, 5 runs (12 atoms, 150 k-points): from 13 s (bands at 96 k-points) to 29 s (bands at 285 k-points) on 16 vCPUs (AMD EPYC), summing to 1.9 min.", "r²SCAN single point with band energies (12 atoms, 150 k-points, bands at 2 k-points): 20 s on 4 vCPUs (AMD EPYC).", "BoltzTraP2, band interpolation and Boltzmann transport (12 atoms, 4 bands, 592 irreducible k-points): 6 s on 4 vCPUs (AMD EPYC).", "Together these used 31 vCPU-minutes."]}}